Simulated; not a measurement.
{"material": "amorphous SiO₂/largely crystalline HfO₂ with an oxide layer of 50% Mo and 50% Y", "family": "dipole layers between amorphous silica and largely crystalline hafnia", "design": {"dopant": "Y", "codopant": "Mo", "share": 50}, "added_cations_1e14_per_cm2": {"Mo": 3.63, "Y": 3.63}, "method": "Learned potentials made this structure. NEP89 quenched the two films, and PET-MAD relaxed them, and then, with every mass set to 25 u, melted the middle of the stack at 5000 K, held it at 3200 K for 4.5 ps, cooled it to 1400 K in 9 ps and then to 100 K, and relaxed it. r²SCAN at 500 eV (PAW, Γ point, dipole correction) then relaxed it for up to 12 steps, towards 0.12 eV/Å. Atoms tagged 0 stayed where the potentials put them, and those tagged 2 moved as one body. The undoped stacks' and crystalline oxides' values were calculated beforehand in the DFT code, with the same PAW files. A threshold shift is the vacuum step of a blank, which is the same stack with a layer of HfO₂, less this stack's.", "check_against_measurements": "This method missed its check: for six elements, differences between mean shifts were 0.32 V off, where 0.25 was allowed and predicting no change gives 0.44. That supports a large change's direction, and not its size. The other quantities are unchecked. No measured shift was compared for Mo. Measured with Y alone, in other stacks: −0.14 V for 0.1 nm of its oxide, and −0.22 V for 0.7 nm (Zheng et al., IEEE Transactions on Electron Devices, 2022).", "limits": "There is no silicon channel, gate metal or fixed charge, and the layer was put at the interface by hand. The potentials have no explicit long-range electrostatics. PET-MAD's energies favour large dipoles more than r²SCAN's do, so it probably exaggerates differences between layers. The slab's free faces can set its gap. The melt's height is fixed by an assumed volume for each oxide, which the added thickness mostly repeats.", "note": "This is one small glass. Its step scatters from glass to glass by 0.6 to 1.2 V, depending on the layer, so only the mean of many is a prediction. A state's shares are as the DFT code divides it among the atoms, and another division would give other shares.", "zero_of_the_shifts": "The blank only adds HfO₂ to HfO₂, which should shift nothing, yet its vacuum step lies 0.26 ± 0.05 V from that of the stack with no layer, for an unknown cause. So the zero of these shifts is unsure by about that much, and those from the blank were mostly more negative than the measured ones. This layer's mean shift is negative from the blank and positive from the stack with no layer, so the calculation doesn't show which way it moves a threshold.", "threshold_shift_of_all_cells_V": {"mean": -0.226, "standard_error": 0.074, "cells": 128, "mean_from_the_stack_with_no_layer": 0.039}, "r2SCAN": {"vacuum_step_hafnia_less_silica_eV": -1.316, "slab_gap_eV": 2.598, "highest_filled_state_shares": {"O": 0.93, "Si": 0.03, "Hf": 0.01, "Mo": 0.0, "Y": 0.04}, "lowest_empty_state_shares": {"O": 0.37, "Si": 0.0, "Hf": 0.04, "Mo": 0.57, "Y": 0.02}, "threshold_shift_V": -0.102, "largest_force_left_eV_per_angstrom": 0.117, "dopants": {"Mo": {"effective_coordination_number": 4.16, "oxygen_bond_angstrom": 1.799, "share_of_its_oxygens_on_Si": 0.0, "share_of_its_oxygens_on_Hf": 0.5}, "Y": {"effective_coordination_number": 4.99, "oxygen_bond_angstrom": 2.238, "share_of_its_oxygens_on_Si": 0.37, "share_of_its_oxygens_on_Hf": 0.16}}, "Si_O_Si_bridges": 45, "oxygens_on_one_Si": 6, "O_O_bonds": 0}, "structure_from_the_learned_potentials": {"cell_angstrom": [10.5, 10.5, 30.0], "elements": "O O O O O O Si O O O O O Si Si O O Si O O Si O O Si Si O O O Si O Si Si O O O O O Si O O O Si O O Si Si Si O Si Si Si Si Si O O Si Si O O O O O Si O O Si O O O O O O O Hf O Hf Hf O Hf Hf Hf O Hf O O O O O O O Hf Hf O Hf Hf O O O O Hf O O O Hf O O O O Hf O O O O O Hf O O O Hf Hf Hf O Hf O O O Hf Hf O O O O O O O O O O Hf Hf O O O Hf O Mo O Mo O O O O Mo Y O Mo O Y O O O O O O O O O O Y Y O", "tags": "11011101000011110100001111110101011001101010001011111001111110011000000121112121222212212121211121221121211211122111211112222122112212222121112211111111111111111111111111", "positions_angstrom": [[8.521, 4.712, 10.551], [2.389, 0.466, 12.538], [5.738, 10.232, 6.268], [3.997, 7.657, 13.557], [2.27, 5.756, 11.634], [4.554, 1.252, 10.437], [6.43, 6.566, 7.496], [1.761, 8.312, 11.818], [1.25, 0.537, 7.381], [0.655, 1.933, 5.261], [3.642, 8.702, 6.706], [6.142, 5.999, 9.018], [5.626, 3.03, 12.623], [4.803, 6.235, 9.927], [10.058, 1.327, 9.072], [9.716, 9.712, 16.457], [0.728, 7.141, 7.897], [2.297, 2.018, 9.305], [9.621, 7.134, 5.35], [8.644, 1.46, 8.235], [10.139, 5.967, 7.655], [3.02, 0.403, 5.588], [3.115, 4.37, 11.486], [9.089, 0.948, 12.473], [6.582, 9.963, 10.838], [8.291, 2.096, 11.647], [0.102, 1.324, 12.086], [1.261, 6.933, 11.088], [0.461, 9.756, 5.155], [5.424, 7.268, 12.965], [0.999, 1.764, 8.418], [3.978, 4.803, 10.137], [2.16, 6.698, 7.245], [1.092, 7.224, 9.49], [6.301, 3.494, 11.233], [4.944, 6.432, 6.782], [1.363, 0.512, 5.765], [7.781, 2.543, 9.131], [8.728, 1.006, 14.061], [7.773, 0.113, 8.009], [3.336, 0.796, 9.48], [8.379, 9.39, 5.839], [5.566, 1.286, 12.704], [7.14, 9.61, 6.896], [4.124, 10.233, 6.645], [3.674, 7.267, 7.417], [4.276, 9.52, 11.824], [10.28, 2.947, 6.245], [2.654, 9.636, 11.642], [7.559, 8.888, 11.638], [1.531, 1.863, 12.617], [7.792, 3.242, 10.602], [10.322, 6.44, 11.559], [0.056, 8.493, 7.302], [9.87, 8.713, 5.849], [5.285, 0.216, 11.442], [1.404, 2.243, 14.163], [2.475, 10.07, 10.077], [4.236, 3.919, 12.654], [8.783, 9.886, 12.036], [5.848, 6.117, 14.103], [9.252, 5.818, 6.298], [8.962, 2.128, 6.783], [5.256, 6.734, 11.401], [8.756, 6.094, 11.449], [9.746, 4.379, 5.654], [3.961, 7.389, 9.012], [6.796, 8.162, 7.559], [7.65, 5.815, 6.704], [4.055, 0.388, 8.139], [0.745, 3.134, 7.561], [2.089, 3.101, 11.674], [5.156, 6.754, 23.314], [8.698, 7.073, 21.069], [1.731, 0.419, 19.366], [8.692, 6.145, 19.256], [5.155, 2.87, 24.788], [3.025, 2.721, 17.39], [3.405, 4.166, 24.418], [8.834, 0.608, 19.564], [1.656, 2.87, 24.79], [6.907, 9.417, 24.415], [10.406, 0.387, 23.029], [6.905, 2.916, 22.833], [1.1, 5.712, 17.355], [5.158, 8.122, 24.786], [5.155, 0.062, 24.84], [1.874, 9.503, 15.486], [3.403, 2.915, 22.833], [1.566, 5.693, 19.509], [3.406, 9.416, 24.415], [2.93, 9.287, 18.615], [6.903, 4.166, 24.418], [0.082, 3.101, 20.759], [5.238, 7.01, 21.228], [1.636, 7.03, 21.145], [3.406, 0.388, 23.026], [3.358, 1.648, 19.191], [8.653, 6.752, 23.316], [10.409, 8.167, 22.829], [2.735, 4.054, 18.879], [5.037, 2.274, 16.525], [10.406, 9.414, 24.417], [1.699, 4.318, 21.058], [3.407, 5.639, 23.029], [7.273, 1.956, 19.028], [5.123, 1.81, 21.221], [1.655, 6.752, 23.313], [8.536, 9.688, 20.953], [6.768, 7.137, 19.185], [2.088, 0.769, 17.242], [8.656, 8.121, 24.786], [8.655, 0.063, 24.845], [6.644, 3.004, 20.735], [10.087, 4.65, 19.569], [1.048, 2.922, 16.702], [10.406, 2.914, 22.836], [6.814, 8.489, 20.734], [10.498, 8.455, 20.729], [3.416, 3.027, 20.683], [0.005, 7.148, 19.215], [5.157, 1.503, 23.315], [3.407, 8.165, 22.831], [1.655, 5.312, 24.841], [5.155, 5.312, 24.842], [5.348, 5.686, 19.672], [1.655, 1.502, 23.317], [8.657, 2.872, 24.79], [7.357, 4.767, 19.967], [1.68, 1.74, 21.148], [8.652, 5.312, 24.844], [6.904, 5.638, 23.028], [1.823, 9.538, 20.889], [6.909, 8.167, 22.83], [1.655, 8.121, 24.784], [6.908, 0.39, 23.028], [1.656, 0.062, 24.843], [3.472, 8.322, 20.573], [10.404, 4.166, 24.419], [3.658, 7.669, 16.564], [3.518, 6.605, 19.35], [9.74, 4.563, 15.521], [8.657, 1.504, 23.319], [10.403, 5.638, 23.03], [6.478, 2.842, 17.446], [7.021, 4.419, 16.884], [8.276, 8.875, 16.958], [4.976, 4.376, 21.111], [8.257, 5.756, 12.911], [7.676, 9.685, 18.466], [5.138, 9.437, 20.505], [0.971, 4.677, 15.939], [7.638, 4.922, 14.657], [7.126, 9.219, 15.692], [3.18, 9.379, 16.664], [7.616, 1.718, 16.568], [3.73, 6.11, 15.004], [4.56, 10.247, 16.035], [1.591, 5.594, 14.554], [0.003, 1.789, 19.219], [3.128, 4.272, 16.12], [8.547, 7.121, 17.225], [6.625, 8.423, 12.912], [10.409, 9.837, 19.208], [5.365, 3.562, 18.821], [8.653, 2.029, 21.14], [8.072, 7.526, 10.902], [6.6, 0.848, 14.841], [0.542, 0.952, 15.637], [6.453, 3.157, 14.011]]}, "structure_after_r2SCAN": {"cell_angstrom": [10.5, 10.5, 30.0], "elements": "O O O O O O Si O O O O O Si Si O O Si O O Si O O Si Si O O O Si O Si Si O O O O O Si O O O Si O O Si Si Si O Si Si Si Si Si O O Si Si O O O O O Si O O Si O O O O O O O Hf O Hf Hf O Hf Hf Hf O Hf O O O O O O O Hf Hf O Hf Hf O O O O Hf O O O Hf O O O O Hf O O O O O Hf O O O Hf Hf Hf O Hf O O O Hf Hf O O O O O O O O O O Hf Hf O O O Hf O Mo O Mo O O O O Mo Y O Mo O Y O O O O O O O O O O Y Y O", "tags": "11011101000011110100001111110101011001101010001011111001111110011000000121112121222212212121211121221121211211122111211112222122112212222121112211111111111111111111111111", "positions_angstrom": [[8.576, 4.866, 10.466], [2.514, 0.515, 12.546], [5.738, 10.232, 6.268], [3.935, 8.111, 13.427], [2.224, 5.786, 11.643], [4.586, 1.409, 10.36], [6.43, 6.566, 7.496], [1.803, 8.382, 11.751], [1.25, 0.537, 7.381], [0.655, 1.933, 5.261], [3.642, 8.702, 6.706], [6.142, 5.999, 9.018], [5.64, 3.173, 12.504], [4.796, 6.26, 9.918], [10.062, 1.313, 9.072], [9.532, 10.369, 16.541], [0.728, 7.141, 7.897], [2.318, 2.098, 9.241], [9.621, 7.134, 5.35], [8.644, 1.46, 8.235], [10.139, 5.967, 7.655], [3.02, 0.403, 5.588], [3.078, 4.412, 11.432], [9.13, 1.144, 12.536], [6.689, 10.16, 10.771], [8.442, 2.306, 11.636], [0.183, 1.338, 12.219], [1.241, 6.993, 11.098], [0.461, 9.756, 5.155], [5.321, 7.504, 12.888], [0.999, 1.764, 8.418], [3.934, 4.858, 10.09], [2.16, 6.698, 7.245], [1.054, 7.221, 9.494], [6.367, 3.616, 11.141], [4.944, 6.432, 6.782], [1.363, 0.512, 5.765], [7.83, 2.591, 9.123], [8.753, 1.373, 14.114], [7.773, 0.113, 8.009], [3.35, 0.885, 9.454], [8.379, 9.39, 5.839], [5.626, 1.438, 12.615], [7.14, 9.61, 6.896], [4.124, 10.233, 6.645], [3.674, 7.267, 7.417], [4.367, 9.634, 11.584], [10.28, 2.947, 6.245], [2.725, 9.699, 11.608], [7.592, 9.068, 11.626], [1.641, 1.901, 12.634], [7.875, 3.379, 10.55], [10.295, 6.564, 11.638], [0.056, 8.493, 7.302], [9.87, 8.713, 5.849], [5.355, 0.375, 11.335], [1.595, 2.4, 14.144], [2.444, 10.205, 10.078], [4.228, 3.968, 12.539], [8.737, 10.082, 12.191], [5.591, 6.435, 14.136], [9.252, 5.818, 6.298], [8.962, 2.128, 6.783], [5.18, 6.807, 11.395], [8.729, 6.254, 11.389], [9.746, 4.379, 5.654], [3.961, 7.389, 9.012], [6.796, 8.162, 7.559], [7.65, 5.815, 6.704], [4.055, 0.388, 8.139], [0.745, 3.134, 7.561], [2.086, 3.119, 11.605], [4.884, 7.65, 23.401], [8.429, 7.957, 21.183], [1.466, 1.267, 19.434], [8.442, 6.977, 19.408], [4.883, 3.766, 24.874], [2.649, 3.547, 17.422], [3.133, 5.062, 24.504], [8.567, 1.457, 19.622], [1.384, 3.766, 24.876], [6.635, 10.313, 24.502], [10.134, 1.283, 23.116], [6.633, 3.812, 22.92], [0.759, 6.519, 17.474], [4.886, 9.018, 24.872], [4.883, 0.958, 24.926], [1.737, 10.2, 15.619], [3.132, 3.811, 22.919], [1.308, 6.542, 19.607], [3.134, 10.312, 24.502], [2.731, 10.131, 18.701], [6.631, 5.062, 24.504], [-0.188, 3.938, 20.841], [4.977, 7.882, 21.317], [1.379, 7.897, 21.245], [3.134, 1.284, 23.112], [3.06, 2.526, 19.243], [8.382, 7.648, 23.402], [10.137, 9.063, 22.915], [2.471, 4.915, 18.923], [4.588, 3.147, 16.698], [10.134, 10.31, 24.503], [1.436, 5.17, 21.135], [3.135, 6.535, 23.115], [6.996, 2.758, 19.076], [4.842, 2.686, 21.295], [1.383, 7.648, 23.4], [8.261, 10.567, 21.024], [6.509, 7.981, 19.277], [1.803, 1.574, 17.322], [8.384, 9.017, 24.873], [8.383, 0.959, 24.931], [6.381, 3.85, 20.791], [9.824, 5.496, 19.685], [0.749, 3.719, 16.511], [10.134, 3.81, 22.922], [6.551, 9.347, 20.818], [10.245, 9.325, 20.821], [3.14, 3.889, 20.756], [-0.248, 8.005, 19.34], [4.885, 2.399, 23.401], [3.135, 9.061, 22.917], [1.383, 6.208, 24.927], [4.883, 6.208, 24.928], [5.087, 6.538, 19.767], [1.384, 2.398, 23.403], [8.385, 3.768, 24.876], [7.102, 5.638, 20.144], [1.408, 2.595, 21.228], [8.38, 6.208, 24.93], [6.632, 6.534, 23.114], [1.578, 10.395, 20.955], [6.637, 9.063, 22.916], [1.383, 9.017, 24.871], [6.636, 1.286, 23.114], [1.384, 0.958, 24.929], [3.226, 9.178, 20.673], [10.133, 5.062, 24.506], [3.603, 8.488, 16.669], [3.252, 7.458, 19.455], [9.471, 5.407, 15.517], [8.386, 2.4, 23.405], [10.131, 6.534, 23.116], [6.127, 3.564, 17.487], [6.726, 5.071, 16.82], [8.096, 9.558, 17.076], [4.686, 5.234, 21.189], [8.033, 5.911, 12.768], [7.47, 10.48, 18.502], [4.884, 10.302, 20.587], [0.681, 5.576, 15.993], [7.4, 5.282, 14.6], [6.962, 9.738, 15.747], [3.042, 10.174, 16.791], [7.188, 2.366, 16.58], [3.51, 6.921, 15.122], [4.405, 11.062, 16.147], [1.324, 6.592, 14.695], [-0.261, 2.651, 19.279], [2.772, 5.134, 16.171], [8.369, 7.827, 17.414], [6.598, 8.56, 12.824], [10.155, 10.691, 19.294], [5.203, 4.45, 18.919], [8.39, 2.89, 21.207], [8.137, 7.738, 10.85], [6.571, 1.263, 14.826], [0.352, 1.589, 15.627], [6.408, 3.395, 13.912]]}, "run_times": ["melt and quench of 2 cells with the learned potential PET-MAD, 64 runs (170 atoms): 2,051 to 5,493 s each on 4 vCPUs (AMD EPYC, Intel Xeon).", "r²SCAN relaxation, 128 runs (170 atoms): 131 to 1,350 s each on 16 vCPUs (AMD EPYC, Intel Xeon).", "HSE06 single point, 4 runs (170 atoms): 487 to 845 s each on 16 vCPUs (AMD EPYC, Intel Xeon)."]}